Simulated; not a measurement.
{"formula": "K3Ti(O2)2F3", "space_group": "Cmcm", "property": "refractive index and optical absorption", "method": {"name": "r²SCAN by independent particles, moved to HSE06's gap, without excitons, local fields, phonons or spin–orbit coupling", "program": "dft", "known_error": "In our tests on 54 crystals with direct gaps over 1.2 eV, it missed the refractive index measured below the gap by 3% on average, while Abbe numbers were about a quarter too high, and absorption near the edge was often only half the measured."}, "notes": ["Local fields, which are strong in an O–O pair, would lower the index most along its bond, and can halve the birefringence.", "The onsets share the error of HSE06's gap. In our tests on 35 oxides of early transition metals to which it gave over 4 eV, HSE06's gap was always wider than the measured one, mostly an edge of absorption, by 1.0 eV on average.", "Coordinates of k are in the reciprocal axes of the conventional cell.", "The remaining notes are on the crystal's structure and ground state.", "In a wide-gap oxide of Ti, V, Nb, Ta, Mo or W, the gap in r²SCAN is typically 0 to 15% below the measured edge of absorption, by our tests."], "structure": {"cell": {"a": 9.348, "b": 8.199, "c": 8.837}, "sites": [["K", "4c", 0, 0.2018, 0.25], ["K", "8e", 0.2983, 0, 0], ["Ti", "4c", 0, 0.7608, 0.25], ["O", "8g", 0.1445, 0.9246, 0.25], ["O", "8g", 0.2111, 0.7627, 0.25], ["F", "4c", 0, 0.5191, 0.25], ["F", "8f", 0, 0.2613, 0.5319]], "relaxed_in": "r²SCAN", "starting_structure": "a measured one from the Crystallography Open Database"}, "values": {"refractive_index_at_long_wavelengths": 1.59, "electronic_permittivity": 2.52, "refractive_index_at_589_nm": 1.61, "refractive_index_at_589_nm_by_polarisation": {"along a": 1.69, "along b": 1.62, "along c": 1.5}, "birefringence_at_long_wavelengths": 0.169, "birefringence_at_589_nm": 0.188, "abbe_number": 41, "onset_of_direct_absorption_at_1_per_μm_eV": 4.68, "onset_above_band_gap_eV": 0.08, "onset_of_direct_absorption_at_10_per_μm_eV": 4.82, "direct_absorption_at_589_nm_per_μm": 0, "efficiency_of_an_ideal_solar_cell_0.5_μm_thick_by_direct_absorption_percent": 0.0}, "ground_state": {"method": "r²SCAN", "program": "dft", "energy_above_hull_meV_per_atom": 68, "magnetic_order": "none"}, "notes_on_the_results": {"notes": ["Every transition is moved up by 1.51 eV, which makes the least direct gap 4.61 eV, as in HSE06. That is also its band gap.", "The transition across r²SCAN's least direct gap, at the zone-boundary point k = (1, 0, 0), is weak: its Kane energy 2|p|²/m is 0.03 eV, as a mean over polarisations (0.00 along a, 0.10 along b and 0.00 along c). No transition at that point up to 3.0 eV higher has a mean Kane energy of 1 eV.", "Some polarisation reaches 1 per μm at 4.62 eV, and at 4.76 eV all of them do, a spread of 0.15 eV. By axis, it is first reached at 4.73 eV along a, 4.62 eV along b and 4.76 eV along c.", "Up to 12 eV, the mean ε₂, smoothed, has 5 peaks, of which the lowest in energy and the most prominent are 1.5 at 4.9 eV, 3.9 at 8.0 eV, 3.1 at 10.6 eV and 3.3 at 11.7 eV.", "The remaining notes are on the crystal's structure and ground state.", "The crystal's relaxation began in space group Cmc2_1 with 22 atoms in the primitive cell, and ended within 0.03 Å of the higher symmetry of space group Cmcm."]}, "run_times": {"this_property": ["HSE06 single point with band energies (22 atoms, 3×3×3 k-mesh, bands at 5 k-points): 30 s on 16 vCPUs (AMD EPYC).", "r²SCAN single point with independent-particle optics, 2 runs (22 atoms, 60 k-points): 34 s (1 k-point for the optics, 46 empty bands) and 7.0 min (81 empty bands) on 4 vCPUs (AMD EPYC).", "Together these used 38 vCPU-minutes."]}}